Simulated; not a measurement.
{"formula": "YB3O6", "space_group": "Ibam", "property": "infrared spectrum", "method": {"name": "r²SCAN, from the harmonic vibrations at Γ and the Born charges", "program": "dft", "known_error": "In our tests of r²SCAN on 200 measured infrared and Raman lines of 41 crystals, half of the frequencies were within 1.6% and nine in ten within 7%, soft ones worst, but no intensity was compared with a measurement."}, "notes": ["By symmetry, the optical modes are 7Ag + 9B1g + 7B2g + 7B3g, seen in Raman spectra alone; 6B1u + 8B2u + 8B3u, seen in infrared spectra alone; and 5Au, seen in neither.", "Only a few kinds of bond are examined in naming a mode's motion, so it may also stretch others.", "The lines are at their harmonic, transverse frequencies. Stability away from Γ wasn't calculated. Intensities are areas, averaged over directions and for a mole of the formula as it's written. A relative one has the largest as 100, and is null where symmetry forbids the line. Brackets give the direction of the field that is absorbed. Only the main shares of the kinetic energy are given.", "The remaining notes are on the crystal's structure and ground state.", "The gap in r²SCAN is typically 20 to 30% too narrow, by our tests."], "structure": {"cell": {"a": 6.062, "b": 8.327, "c": 7.759}, "sites": [["Y", "4a", 0, 0, 0.25], ["B", "4b", 0.5, 0, 0.25], ["B", "8j", 0.1199, 0.3142, 0], ["O", "8j", 0.0664, 0.1588, 0], ["O", "16k", 0.1529, 0.3997, 0.1519]], "relaxed_in": "r²SCAN", "starting_structure": "a calculated one from the Materials Project"}, "values": {"infrared_active_lines": 22, "strongest_line_cm-1": 1379, "its_intensity_km_per_mol": 2265, "total_intensity_km_per_mol": 10054, "highest_polar_longitudinal_frequency_cm-1": 1544, "lines": [{"frequency_cm-1": 53, "symmetry": "B2g", "relative_intensity": null, "raman_active": true, "kinetic_energy": "Y 52%, O 43%"}, {"frequency_cm-1": 116, "symmetry": "B3g", "relative_intensity": null, "raman_active": true, "kinetic_energy": "O 96%"}, {"frequency_cm-1": 134, "symmetry": "B3g", "relative_intensity": null, "raman_active": true, "kinetic_energy": "Y 66%, O 27%"}, {"frequency_cm-1": 164, "symmetry": "B1u (∥ c)", "relative_intensity": 3, "raman_active": false, "kinetic_energy": "O 57%, Y 35%"}, {"frequency_cm-1": 174, "symmetry": "B2g", "relative_intensity": null, "raman_active": true, "kinetic_energy": "O 61%, Y 35%"}, {"frequency_cm-1": 180, "symmetry": "B1g", "relative_intensity": null, "raman_active": true, "kinetic_energy": "Y 53%, O 36%"}, {"frequency_cm-1": 183, "symmetry": "B2u (∥ b)", "relative_intensity": 9, "raman_active": false, "kinetic_energy": "Y 48%, O 40%"}, {"frequency_cm-1": 221, "symmetry": "Ag", "relative_intensity": null, "raman_active": true, "kinetic_energy": "O 95%"}, {"frequency_cm-1": 226, "symmetry": "B1g", "relative_intensity": null, "raman_active": true, "kinetic_energy": "O 59%, Y 33%"}, {"frequency_cm-1": 232, "symmetry": "B2u (∥ b)", "relative_intensity": 2, "raman_active": false, "kinetic_energy": "O 84%"}, {"frequency_cm-1": 238, "symmetry": "B1u (∥ c)", "relative_intensity": 10, "raman_active": false, "kinetic_energy": "O 71%, Y 24%"}, {"frequency_cm-1": 239, "symmetry": "B2g", "relative_intensity": null, "raman_active": true, "kinetic_energy": "O 73%"}, {"frequency_cm-1": 246, "symmetry": "B3u (∥ a)", "relative_intensity": 18, "raman_active": false, "kinetic_energy": "Y 57%, O 33%"}, {"frequency_cm-1": 256, "symmetry": "B1g", "relative_intensity": null, "raman_active": true, "kinetic_energy": "O 80%"}, {"frequency_cm-1": 267, "symmetry": "B3g", "relative_intensity": null, "raman_active": true, "kinetic_energy": "O 61%, Y 32%"}, {"frequency_cm-1": 267, "symmetry": "B3u (∥ a)", "relative_intensity": 0, "raman_active": false, "kinetic_energy": "O 93%"}, {"frequency_cm-1": 314, "symmetry": "Au", "relative_intensity": null, "raman_active": false, "kinetic_energy": "O 99%"}, {"frequency_cm-1": 324, "symmetry": "B3u (∥ a)", "relative_intensity": 0, "raman_active": false, "kinetic_energy": "O 91%"}, {"frequency_cm-1": 357, "symmetry": "Au", "relative_intensity": null, "raman_active": false, "kinetic_energy": "O 91%"}, {"frequency_cm-1": 370, "symmetry": "B2u (∥ b)", "relative_intensity": 2, "raman_active": false, "kinetic_energy": "O 77%, B 20%"}, {"frequency_cm-1": 386, "symmetry": "Ag", "relative_intensity": null, "raman_active": true, "kinetic_energy": "O 80%, B 20%"}, {"frequency_cm-1": 390, "symmetry": "B3g", "relative_intensity": null, "raman_active": true, "kinetic_energy": "O 89%"}, {"frequency_cm-1": 444, "symmetry": "B1g", "relative_intensity": null, "raman_active": true, "kinetic_energy": "O 64%, B 36%"}, {"frequency_cm-1": 501, "symmetry": "B1u (∥ c)", "relative_intensity": 4, "raman_active": false, "kinetic_energy": "O 98%"}, {"frequency_cm-1": 506, "symmetry": "Ag", "relative_intensity": null, "raman_active": true, "kinetic_energy": "O 62%, B 38%"}, {"frequency_cm-1": 536, "symmetry": "B1g", "relative_intensity": null, "raman_active": true, "kinetic_energy": "O 81%, B 18%"}, {"frequency_cm-1": 537, "symmetry": "B2g", "relative_intensity": null, "raman_active": true, "kinetic_energy": "O 65%, B 35%"}, {"frequency_cm-1": 553, "symmetry": "B3u (∥ a)", "relative_intensity": 0, "raman_active": false, "kinetic_energy": "O 77%, B 23%"}, {"frequency_cm-1": 553, "symmetry": "B2g", "relative_intensity": null, "raman_active": true, "kinetic_energy": "O 98%"}, {"frequency_cm-1": 568, "symmetry": "B1u (∥ c)", "relative_intensity": 19, "raman_active": false, "kinetic_energy": "O 78%, B 22%"}, {"frequency_cm-1": 591, "symmetry": "B2u (∥ b)", "relative_intensity": 5, "raman_active": false, "kinetic_energy": "O 77%, B 22%"}, {"frequency_cm-1": 629, "symmetry": "Au", "relative_intensity": null, "raman_active": false, "kinetic_energy": "O 99%"}, {"frequency_cm-1": 636, "symmetry": "Ag", "relative_intensity": null, "raman_active": true, "kinetic_energy": "O 73%, B 27%"}, {"frequency_cm-1": 668, "symmetry": "B3u (∥ a)", "relative_intensity": 10, "raman_active": false, "kinetic_energy": "B 85%"}, {"frequency_cm-1": 671, "symmetry": "B3g", "relative_intensity": null, "raman_active": true, "kinetic_energy": "O 62%, B 38%"}, {"frequency_cm-1": 762, "symmetry": "Ag", "relative_intensity": null, "raman_active": true, "kinetic_energy": "O 58%, B 42%"}, {"frequency_cm-1": 768, "symmetry": "Au", "relative_intensity": null, "raman_active": false, "kinetic_energy": "O 67%, B 33%"}, {"frequency_cm-1": 768, "symmetry": "B1g", "relative_intensity": null, "raman_active": true, "kinetic_energy": "B 51%, O 49%"}, {"frequency_cm-1": 772, "symmetry": "B2u (∥ b)", "relative_intensity": 0, "raman_active": false, "kinetic_energy": "B 63%, O 37%"}, {"frequency_cm-1": 799, "symmetry": "B2u (∥ b)", "relative_intensity": 18, "raman_active": false, "kinetic_energy": "B 54%, O 45%"}, {"frequency_cm-1": 814, "symmetry": "B1g", "relative_intensity": null, "raman_active": true, "kinetic_energy": "B 58%, O 42%"}, {"frequency_cm-1": 931, "symmetry": "B1u (∥ c)", "relative_intensity": 55, "raman_active": false, "kinetic_energy": "B 66%, O 34%", "motion": "stretches B–O"}, {"frequency_cm-1": 934, "symmetry": "B3u (∥ a)", "relative_intensity": 31, "raman_active": false, "kinetic_energy": "B 52%, O 48%", "motion": "stretches B–O"}, {"frequency_cm-1": 943, "symmetry": "B2g", "relative_intensity": null, "raman_active": true, "kinetic_energy": "B 60%, O 40%", "motion": "stretches B–O"}, {"frequency_cm-1": 979, "symmetry": "B3g", "relative_intensity": null, "raman_active": true, "kinetic_energy": "B 66%, O 34%", "motion": "stretches B–O"}, {"frequency_cm-1": 1070, "symmetry": "B2u (∥ b)", "relative_intensity": 46, "raman_active": false, "kinetic_energy": "O 68%, B 32%", "motion": "stretches B–O"}, {"frequency_cm-1": 1073, "symmetry": "B1g", "relative_intensity": null, "raman_active": true, "kinetic_energy": "O 62%, B 38%", "motion": "stretches B–O"}, {"frequency_cm-1": 1096, "symmetry": "Ag", "relative_intensity": null, "raman_active": true, "kinetic_energy": "O 99%", "motion": "stretches B–O"}, {"frequency_cm-1": 1124, "symmetry": "B3u (∥ a)", "relative_intensity": 21, "raman_active": false, "kinetic_energy": "O 71%, B 28%", "motion": "stretches B–O"}, {"frequency_cm-1": 1170, "symmetry": "B1u (∥ c)", "relative_intensity": 79, "raman_active": false, "kinetic_energy": "B 82%, O 18%", "motion": "stretches B–O"}, {"frequency_cm-1": 1211, "symmetry": "B2g", "relative_intensity": null, "raman_active": true, "kinetic_energy": "B 80%, O 20%", "motion": "stretches B–O"}, {"frequency_cm-1": 1237, "symmetry": "B3g", "relative_intensity": null, "raman_active": true, "kinetic_energy": "B 68%, O 32%", "motion": "stretches B–O"}, {"frequency_cm-1": 1344, "symmetry": "Au", "relative_intensity": null, "raman_active": false, "kinetic_energy": "B 57%, O 43%", "motion": "stretches B–O"}, {"frequency_cm-1": 1379, "symmetry": "B2u (∥ b)", "relative_intensity": 100, "raman_active": false, "kinetic_energy": "B 74%, O 26%", "motion": "stretches B–O"}, {"frequency_cm-1": 1387, "symmetry": "B3u (∥ a)", "relative_intensity": 11, "raman_active": false, "kinetic_energy": "B 72%, O 28%", "motion": "stretches B–O"}, {"frequency_cm-1": 1403, "symmetry": "Ag", "relative_intensity": null, "raman_active": true, "kinetic_energy": "B 68%, O 32%", "motion": "stretches B–O"}, {"frequency_cm-1": 1418, "symmetry": "B1g", "relative_intensity": null, "raman_active": true, "kinetic_energy": "B 72%, O 28%", "motion": "stretches B–O"}]}, "ground_state": {"method": "r²SCAN", "program": "dft", "energy_above_hull_meV_per_atom": 0, "magnetic_order": "none"}, "notes_on_the_results": {"notes": ["The Born charges, as means over directions and each element's atoms, are 3.84 for Y, 2.43 for B and −1.86 for O. A line's dipole needn't follow from the mean Born charges, since their principal values run from 1.03 to 3.19 for B and from −2.75 to −1.11 for O.", "The remaining notes are on the crystal's structure and ground state.", "The crystal's relaxation began in space group C2/c with 20 atoms in the primitive cell, and ended within 0.03 Å of the higher symmetry of space group Ibam."]}, "run_times": {"this_property": ["r²SCAN DFPT Γ-point phonons, permittivity and Born charges with their ground state (20 atoms, 45 k-points, further k-points of its own for the field's response): 19 s on 16 vCPUs (AMD EPYC)."]}}